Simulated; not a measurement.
{"formula": "CaBr2", "space_group": "Pnnm", "property": "relaxed structure and ground state", "method": {"name": "OFR2", "program": "VASP 6.6.1", "in_general": "The crystal is relaxed with density functional theory in VASP, a plane-wave PAW code, using OFR2, a meta-GGA functional that takes the density's Laplacian in place of the orbitals' kinetic energy, with spin. DFT starts from a learned potential's guess (PET-MAD or PET-OMat) where that lies near the starting structure, and from the starting structure too where the guess goes far. A few collinear magnetic orders are tried wherever a moment survives, and the relaxation keeps the starting symmetry unless such an order lowers it. All this is at 0 K, for perfectly ordered crystals, without zero-point energy, spin–orbit coupling, a Hubbard U or long-range dispersion forces. VASP gives the energies, forces and stresses, and our own optimiser moves the atoms and the cell, with the stress corrected for the finite cutoff. In our tests 14 of 17 magnets with up to four atoms gave a result, for 4 to 38 core-hours each, and most larger ones hadn't after three hours on 16 CPUs. Its stress missed its energy's slope by enough to move the volumes of elemental H, Mn and Fe by 4 to 5%, and its forces on Zr were noisy by up to 0.08 eV/Å. Two elements that it doesn't take here converged in it to energies that seem too low by over 0.1 eV per atom, and a compound could do the same.", "caveats": ["In our tests this functional took one or more elements, which it isn't run on, to energies that seem too low by over 0.1 eV per atom. A compound could do the same."]}, "values": {"volume_Å3_per_atom": 31.54, "density_g_per_cm3": 3.51, "formation_energy_eV_per_atom": -2.111, "band_gap_eV": 4.78, "least_direct_gap_eV": 4.78, "magnetic_order": "none"}, "structure": {"cell": {"a": 6.467, "b": 6.848, "c": 4.273}, "sites": [["Ca", "2a", 0, 0, 0], ["Br", "4g", 0.2572, 0.343, 0]], "relaxed_in": "OFR2", "starting_structure": "a measured one from the Crystallography Open Database", "before_relaxation": {"space_group": "Pnnm", "cell": {"a": 6.584, "b": 6.871, "c": 4.342}, "sites": [["Ca", "2a", 0, 0, 0], ["Br", "4g", 0.275, 0.325, 0]]}}, "measured": ["Measured at an unlisted temperature: a = 6.584 Å, b = 6.871 Å and c = 4.342 Å (Brackett et al., Journal of Inorganic and Nuclear Chemistry 25, 1295, 1963; COD 4031227). The relaxed volume is 3.7% smaller. In the measured cell, the relaxed fractional coordinates put every atom within 0.17 Å of its measured place."], "notes_on_the_results": {"notes": ["Relaxed CaBr₂: space group Pnnm, 6 atoms in the primitive cell, 31.54 Å³ per atom, 3.51 g/cm³", "Neighbours: Ca has 6 Br (4 at 2.86 and 2 at 2.88 Å) [CaBr₆ octahedron, angles 83 to 97°]. Br has 3 Ca (2 at 2.86 and 1 at 2.88 Å).", "Formation energy: −2.111 eV per atom, from fcc Ca (space group Fm-3m) and solid Br₂ (space group Cmce).", "Magnetism: no moments survive from a start with parallel spins.", "Band gap (OFR2): 4.78 eV, direct, at Γ."]}, "run_times": {"this_calculation": ["VASP, OFR2 single point, 2 runs (6 atoms): 79 s (24 k-points, spin-polarised, light settings) and 3.4 min (120 k-points) on 4 vCPUs (AMD EPYC).", "The learned potential PET-OMat, finite-difference Hessian to precondition DFT's relaxation (6 atoms): 9 s on 4 vCPUs (AMD EPYC).", "VASP, OFR2 relaxation (6 atoms, 24 k-points, 4 steps): 4.0 min on 4 vCPUs (Intel Xeon).", "VASP, OFR2 single point with band energies (6 atoms, 54 k-points, bands at 91 k-points): 3.7 min on 4 vCPUs (AMD EPYC).", "Together these used 50 vCPU-minutes."]}}